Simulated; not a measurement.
{"material": "Ag(111) on ScN(001) (rock salt structure)", "family": "metal films on covalent crystals", "design": {"metal": "Ag(111)", "substrate": "ScN(001)"}, "interface": "Ag(111) on ScN(001) (rock salt structure)", "metal_structure": "fcc", "model": "A clean film on a clean face, at 0 K. It is strained to a common cell with at least six of its atoms to a layer, and never to a smaller one or a multiple of that, even where the two lattices match, so it usually meets the face at many different sites. The work of adhesion is the work to part them, or twice the metal's surface energy if that is less. The contact angle follows from it by the Young–Dupré equation.", "method": "r²SCAN+rVV10 with PAW at 450 eV, in the DFT code. The learned potential PET-MAD searched for the face's reconstruction and the film's placing, and DFT relaxed the lowest that it found, with the ceramic's lower half held and the film's outer layers rigid. There is no dipole correction. Each material's crystal and surface energy, and an insulator's band edges, were calculated once beforehand, and aren't among this design's timed runs.", "check_against_measurements": {"summary": "This method failed its check. The work of adhesion was compared with published wetting, mostly read at second hand. Nearly all is of liquid drops, whose works were divided by 0.78, the median ratio of the liquids' measured tensions to the calculated surface energies. On 27 pairs, changes were 0.65 J/m² off, where 0.45 was allowed and predicting none gives 0.61, and the values were 0.7 J/m² too high on average, perhaps because the measured faces were oxidised. Changes of metal on one crystal were 0.44 off, against 0.70, and changes of crystal 0.92, against 0.36. The angle was not scored, and the height and the barrier are unchecked. Only six of the listed crystals were compared, and no film of Sb, Bi or a compound.", "properties": {}}, "known_limit": "The work to part is the strained film's, while the metal's surface energy is the unstrained one. The contact angle, the cap on the work of adhesion and any interface energy therefore mix the two, and may be biased where the strain changes the film's area by over 5%, as it does in this cell. The size of that bias wasn't calculated.", "warnings": ["A barrier below about 1 eV may be no barrier at all, since r²SCAN's Fermi level stops near its own conduction edge, which lies up to 0.8 eV below HSE06's."], "caution": "Some of these results are doubtful; see the notes after them.", "work_of_adhesion_J_per_m2": 1.03, "work_to_part_J_per_m2": 1.03, "work_to_part_before_sides_relax_J_per_m2": 1.11, "work_to_part_by_PET_MAD_J_per_m2": 0.71, "given_back_as_sides_relax_J_per_m2": {"film": 0.06, "ceramic": 0.02}, "contact_angle_degrees": 100, "metal_surface_energy_J_per_m2": 1.24, "ceramic_surface_energy_mean_of_both_faces_J_per_m2": 1.58, "first_layer_above_highest_ceramic_atom_angstrom": 2.77, "first_layer_to_nearest_ceramic_atom": {"Ag–Sc": {"least_angstrom": 3.03, "mean_angstrom": 3.1, "film_atoms": 15, "film_atoms_near_the_least": 15, "near_means_within_angstrom": 0.35}, "Ag–N": {"least_angstrom": 2.42, "mean_angstrom": 3.08, "film_atoms": 15, "film_atoms_near_the_least": 4, "near_means_within_angstrom": 0.35}}, "in_the_top_angstrom_of_a_cell_of_the_bare_face": "1 N and 1 Sc", "area_angstrom2": 100.8, "film_principal_strains": [-0.0148, -0.0519], "angle_as_laid_between_film_shortest_in_plane_bond_and_face_shortest_repeat_degrees": 4.4, "k_mesh": [3, 3, 1], "electron_barrier_with_HSE06_edges_eV": 0.02, "ceramic_HSE06_gap_on_its_mesh_eV": 0.91, "barrier_range_over_the_middle_atoms_eV": 0.18, "barrier_definition": "The bulk's HSE06 conduction edge, lined up on the electrostatic potential at the slab's middle atoms, less the slab's r²SCAN+rVV10 Fermi level. The range is the span of those atoms' line-ups. That span is between single sites of a thin, relaxed slab, and isn't the mean's error. In 173 test designs the innermost atoms alone moved the mean by at most about 0.25 eV.", "bulk_HSE06_and_r2SCAN_edges_seconds_on_16_CPUs": 4, "crystals": ["ScN is indexed in Fm-3m, with a = 4.489 Å, as DFT relaxed it. It started from the Crystallography Open Database's entry 1539297, which PET-MAD relaxed first."], "structure_relaxed_by_PET_MAD": {"cell_angstrom": [[3.174, 9.523, 0.0], [-9.523, 3.174, 0.0], [0.0, 0.0, 27.775]], "elements": ["Sc", "Sc", "Sc", "Sc", "Sc", "Sc", "Sc", "Sc", "Sc", "Sc", "N", "N", "N", "N", "N", "N", "N", "N", "N", "N", "Sc", "Sc", "Sc", "Sc", "Sc", "Sc", "Sc", "Sc", "Sc", "Sc", "N", "N", "N", "N", "N", "N", "N", "N", "N", "N", "Sc", "Sc", "Sc", "Sc", "Sc", "Sc", "Sc", "Sc", "Sc", "Sc", "N", "N", "N", "N", "N", "N", "N", "N", "N", "N", "Sc", "Sc", "Sc", "Sc", "Sc", "Sc", "Sc", "Sc", "Sc", "Sc", "N", "N", "N", "N", "N", "N", "N", "N", "N", "N", "Ag", "Ag", "Ag", "Ag", "Ag", "Ag", "Ag", "Ag", "Ag", "Ag", "Ag", "Ag", "Ag", "Ag", "Ag", "Ag", "Ag", "Ag", "Ag", "Ag", "Ag", "Ag", "Ag", "Ag", "Ag", "Ag", "Ag", "Ag", "Ag", "Ag", "Ag", "Ag", "Ag", "Ag", "Ag", "Ag", "Ag", "Ag", "Ag", "Ag", "Ag", "Ag", "Ag", "Ag", "Ag", "Ag", "Ag", "Ag", "Ag", "Ag", "Ag", "Ag", "Ag", "Ag", "Ag", "Ag", "Ag", "Ag", "Ag", "Ag"], "positions_angstrom": [[-4.761, 4.761, 5.506], [-4.761, 7.936, 5.506], [-4.761, 11.11, 5.506], [-1.587, 4.761, 5.506], [-1.587, 7.936, 5.506], [-4.761, 1.587, 5.506], [-7.936, 4.761, 5.506], [-7.936, 7.936, 5.506], [1.587, 7.936, 5.506], [-1.587, 1.587, 5.506], [-6.349, 3.175, 5.5], [-6.349, 6.349, 5.5], [-6.349, 9.523, 5.5], [-3.174, 3.175, 5.5], [-3.174, 6.349, 5.5], [-3.174, 9.523, 5.5], [-0.0, 0.0, 5.5], [-0.0, 3.175, 5.5], [-0.0, 6.349, 5.5], [-0.0, 9.523, 5.5], [-6.349, 3.174, 7.69], [-6.349, 6.349, 7.69], [-6.349, 9.523, 7.69], [-3.174, 3.174, 7.69], [-3.174, 6.349, 7.69], [-3.174, 9.523, 7.69], [0.0, 0.0, 7.69], [0.0, 3.174, 7.69], [0.0, 6.349, 7.69], [-0.0, 9.523, 7.69], [-4.762, 4.762, 7.69], [-4.762, 7.936, 7.69], [-4.762, 11.11, 7.69], [-1.587, 4.762, 7.69], [-1.587, 7.936, 7.69], [-4.762, 1.587, 7.69], [-7.936, 4.762, 7.69], [1.587, 4.762, 7.69], [1.587, 7.936, 7.69], [-1.587, 1.587, 7.69], [-4.764, 4.762, 9.948], [-4.765, 7.934, 9.945], [-4.764, 11.11, 9.942], [-1.584, 4.764, 9.938], [-1.585, 7.94, 9.942], [-4.762, 1.59, 9.946], [-7.935, 4.764, 9.943], [1.588, 4.763, 9.945], [1.588, 7.935, 9.942], [-1.585, 1.587, 9.939], [-6.346, 3.176, 9.952], [-6.345, 6.35, 9.954], [-6.348, 9.524, 9.95], [-3.176, 3.176, 9.946], [-3.174, 6.35, 9.946], [-3.173, 9.524, 9.948], [-0.0, 0.001, 9.945], [-0.0, 3.176, 9.944], [-0.002, 6.35, 9.946], [-0.002, 9.524, 9.948], [-6.362, 3.175, 12.162], [-6.357, 6.363, 12.171], [-6.352, 9.541, 12.165], [-3.16, 3.172, 12.146], [-3.167, 6.348, 12.144], [-3.18, 9.521, 12.15], [-9.523, 3.182, 12.154], [0.001, 3.167, 12.152], [0.001, 6.335, 12.156], [0.01, 9.512, 12.155], [-4.757, 4.758, 12.141], [-4.759, 7.929, 12.134], [-4.764, 11.108, 12.121], [-1.585, 4.772, 12.12], [-1.587, 7.95, 12.13], [-4.76, 1.593, 12.137], [-7.94, 4.763, 12.119], [1.584, 4.762, 12.121], [1.587, 7.936, 12.12], [-1.584, 1.59, 12.118], [-3.628, 15.519, 15.183], [-3.828, 12.78, 15.156], [-0.868, 19.573, 15.065], [-1.111, 16.837, 14.868], [-5.922, 17.044, 15.05], [-6.138, 14.276, 15.05], [-6.359, 11.509, 15.094], [-3.415, 18.27, 15.15], [-8.274, 18.464, 14.958], [-8.478, 15.748, 15.051], [-8.671, 13.023, 15.087], [-5.698, 19.804, 15.067], [-1.325, 14.07, 14.693], [-11.033, 14.45, 14.682], [-8.055, 21.199, 14.796], [-2.69, 16.836, 17.528], [-2.906, 14.08, 17.525], [-3.121, 11.318, 17.494], [-0.163, 18.081, 17.409], [-5.046, 18.323, 17.52], [-5.263, 15.573, 17.52], [-5.468, 12.823, 17.519], [-2.488, 19.59, 17.524], [-7.378, 19.799, 17.434], [-7.594, 17.054, 17.495], [-7.804, 14.307, 17.52], [-4.834, 21.076, 17.523], [-9.923, 18.508, 17.318], [-10.152, 15.765, 17.319], [-10.355, 13.02, 17.365], [-1.773, 18.132, 19.922], [-1.984, 15.38, 19.922], [-2.196, 12.629, 19.922], [-2.408, 9.878, 19.922], [-4.101, 19.613, 19.922], [-4.312, 16.862, 19.922], [-4.524, 14.111, 19.922], [-4.736, 11.36, 19.922], [-6.428, 21.094, 19.922], [-6.64, 18.343, 19.922], [-6.852, 15.592, 19.922], [-7.063, 12.841, 19.922], [-8.968, 19.825, 19.922], [-9.18, 17.074, 19.922], [-9.391, 14.322, 19.922], [-3.607, 15.451, 22.275], [-3.818, 12.7, 22.275], [-0.856, 19.472, 22.275], [-1.067, 16.721, 22.275], [-5.935, 16.932, 22.275], [-6.146, 14.181, 22.275], [-6.358, 11.43, 22.275], [-3.395, 18.202, 22.275], [-8.262, 18.414, 22.275], [-8.474, 15.663, 22.275], [-8.686, 12.912, 22.275], [-5.723, 19.684, 22.275], [-1.279, 13.97, 22.275], [-11.014, 14.393, 22.275], [-8.051, 21.165, 22.275]]}, "structure_relaxed_by_DFT": {"cell_angstrom": [[3.174, 9.523, 0.0], [-9.523, 3.174, 0.0], [0.0, 0.0, 27.775]], "elements": ["Sc", "Sc", "Sc", "Sc", "Sc", "Sc", "Sc", "Sc", "Sc", "Sc", "N", "N", "N", "N", "N", "N", "N", "N", "N", "N", "Sc", "Sc", "Sc", "Sc", "Sc", "Sc", "Sc", "Sc", "Sc", "Sc", "N", "N", "N", "N", "N", "N", "N", "N", "N", "N", "Sc", "Sc", "Sc", "Sc", "Sc", "Sc", "Sc", "Sc", "Sc", "Sc", "N", "N", "N", "N", "N", "N", "N", "N", "N", "N", "Sc", "Sc", "Sc", "Sc", "Sc", "Sc", "Sc", "Sc", "Sc", "Sc", "N", "N", "N", "N", "N", "N", "N", "N", "N", "N", "Ag", "Ag", "Ag", "Ag", "Ag", "Ag", "Ag", "Ag", "Ag", "Ag", "Ag", "Ag", "Ag", "Ag", "Ag", "Ag", "Ag", "Ag", "Ag", "Ag", "Ag", "Ag", "Ag", "Ag", "Ag", "Ag", "Ag", "Ag", "Ag", "Ag", "Ag", "Ag", "Ag", "Ag", "Ag", "Ag", "Ag", "Ag", "Ag", "Ag", "Ag", "Ag", "Ag", "Ag", "Ag", "Ag", "Ag", "Ag", "Ag", "Ag", "Ag", "Ag", "Ag", "Ag", "Ag", "Ag", "Ag", "Ag", "Ag", "Ag"], "positions_angstrom": [[-4.761, 4.761, 5.506], [-4.761, 7.936, 5.506], [-4.761, 11.11, 5.506], [-1.587, 4.761, 5.506], [-1.587, 7.936, 5.506], [-4.761, 1.587, 5.506], [-7.936, 4.761, 5.506], [-7.936, 7.936, 5.506], [1.587, 7.936, 5.506], [-1.587, 1.587, 5.506], [-6.349, 3.175, 5.5], [-6.349, 6.349, 5.5], [-6.349, 9.523, 5.5], [-3.174, 3.175, 5.5], [-3.174, 6.349, 5.5], [-3.174, 9.523, 5.5], [-0.0, 0.0, 5.5], [-0.0, 3.175, 5.5], [-0.0, 6.349, 5.5], [-0.0, 9.523, 5.5], [-6.349, 3.174, 7.69], [-6.349, 6.349, 7.69], [-6.349, 9.523, 7.69], [-3.174, 3.174, 7.69], [-3.174, 6.349, 7.69], [-3.174, 9.523, 7.69], [0.0, 0.0, 7.69], [0.0, 3.174, 7.69], [0.0, 6.349, 7.69], [0.0, 9.523, 7.69], [-4.762, 4.762, 7.69], [-4.762, 7.936, 7.69], [-4.762, 11.11, 7.69], [-1.587, 4.762, 7.69], [-1.587, 7.936, 7.69], [-4.762, 1.587, 7.69], [-7.936, 4.762, 7.69], [1.587, 4.762, 7.69], [1.587, 7.936, 7.69], [-1.587, 1.587, 7.69], [-4.765, 4.761, 9.947], [-4.765, 7.934, 9.946], [-4.765, 11.11, 9.943], [-1.582, 4.763, 9.937], [-1.585, 7.939, 9.943], [-4.763, 1.588, 9.945], [-7.937, 4.763, 9.944], [1.588, 4.762, 9.945], [1.589, 7.933, 9.942], [-1.583, 1.584, 9.936], [-6.343, 3.176, 9.967], [-6.344, 6.348, 9.969], [-6.347, 9.521, 9.964], [-3.179, 3.174, 9.96], [-3.175, 6.349, 9.962], [-3.172, 9.523, 9.964], [-0.001, -0.001, 9.956], [-0.0, 3.175, 9.956], [-0.002, 6.35, 9.961], [-0.005, 9.522, 9.962], [-6.366, 3.178, 12.168], [-6.358, 6.363, 12.179], [-6.352, 9.54, 12.175], [-3.156, 3.168, 12.142], [-3.165, 6.347, 12.148], [-3.185, 9.522, 12.159], [-9.525, 3.181, 12.162], [0.001, 3.167, 12.161], [0.005, 6.334, 12.166], [0.011, 9.512, 12.158], [-4.755, 4.757, 12.168], [-4.757, 7.926, 12.155], [-4.766, 11.106, 12.131], [-1.585, 4.77, 12.132], [-1.587, 7.95, 12.158], [-4.759, 1.594, 12.163], [-7.944, 4.759, 12.13], [1.582, 4.758, 12.137], [1.587, 7.933, 12.132], [-1.584, 1.588, 12.124], [-3.62, 15.539, 15.159], [-3.81, 12.799, 15.139], [-0.872, 19.596, 15.037], [-1.125, 16.865, 14.805], [-5.919, 17.065, 15.012], [-6.13, 14.293, 15.003], [-6.36, 11.528, 15.055], [-3.422, 18.295, 15.124], [-8.272, 18.48, 14.927], [-8.469, 15.767, 15.005], [-8.669, 13.046, 15.054], [-5.707, 19.828, 15.057], [-1.329, 14.092, 14.587], [-11.032, 14.456, 14.577], [-8.06, 21.205, 14.738], [-2.693, 16.846, 17.468], [-2.908, 14.09, 17.472], [-3.123, 11.327, 17.438], [-0.167, 18.089, 17.343], [-5.052, 18.336, 17.466], [-5.269, 15.585, 17.454], [-5.472, 12.833, 17.452], [-2.491, 19.599, 17.462], [-7.387, 19.803, 17.385], [-7.603, 17.062, 17.431], [-7.811, 14.321, 17.458], [-4.837, 21.093, 17.468], [-9.934, 18.516, 17.244], [-10.164, 15.771, 17.222], [-10.363, 13.024, 17.297], [-1.77, 18.117, 19.83], [-1.981, 15.366, 19.83], [-2.193, 12.615, 19.83], [-2.404, 9.864, 19.83], [-4.097, 19.599, 19.83], [-4.309, 16.848, 19.83], [-4.521, 14.096, 19.83], [-4.732, 11.345, 19.83], [-6.425, 21.08, 19.83], [-6.637, 18.329, 19.83], [-6.848, 15.578, 19.83], [-7.06, 12.827, 19.83], [-8.965, 19.81, 19.83], [-9.176, 17.059, 19.83], [-9.388, 14.308, 19.83], [-3.604, 15.437, 22.183], [-3.815, 12.686, 22.183], [-0.852, 19.458, 22.183], [-1.064, 16.707, 22.183], [-5.931, 16.918, 22.183], [-6.143, 14.167, 22.183], [-6.355, 11.416, 22.183], [-3.392, 18.188, 22.183], [-8.259, 18.4, 22.183], [-8.471, 15.648, 22.183], [-8.682, 12.897, 22.183], [-5.72, 19.669, 22.183], [-1.276, 13.956, 22.183], [-11.01, 14.379, 22.183], [-8.048, 21.151, 22.183]]}, "notes_on_the_results": {"warnings": ["With so narrow a gap in HSE06, the slab probably has next to none in r²SCAN, so the barrier means little."]}, "run_times": ["search of a film's placings with PET-MAD (140 atoms): 47 s on 16 vCPUs (Intel Xeon).", "r²SCAN+rVV10 relaxation of a slab, 5 runs (60 to 140 atoms): 54 to 935 s each on 16 vCPUs (AMD EPYC, Intel Xeon).", "r²SCAN+rVV10 levels of a slab (140 atoms): 171 s on 16 vCPUs (AMD EPYC)."]}